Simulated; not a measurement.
{"formula": "CaB2C2", "space_group": "I4/mcm", "property": "Seebeck coefficient against doping and temperature", "of": {"carriers": "electrons"}, "method": {"name": "Boltzmann equation at a constant relaxation time, on HSE06's bands with spin–orbit coupling, as our own script fitted them to its levels and r²SCAN's", "program": "The DFT code and BoltzTraP2 26.3.1", "known_error": "In our tests on 16 doped crystals with gaps under 1 eV in r²SCAN, it missed 66 measured coefficients by 20 μV/K in the median, and nine in ten by under 70."}, "notes": ["BoltzTraP2 interpolated the bands from 455 k-points that symmetry leaves distinct, and misses further points near the edges by about 2 meV.", "Each mass is that of one parabolic band with as many electrons and the same conductivity or Seebeck coefficient. Those are of the electrons alone, and count the undoped crystal's own among them.", "The values without an axis are for grains of all orientations side by side.", "While one sign of carrier conducts, the coefficient depends on how the relaxation time changes with energy, and not on its length. The second set of values has scattering in proportion to the density of states, which in doped crystals missed measurements by more, nearly always falling short, and sometimes had the wrong sign.", "Doping only moves the Fermi level in the static crystal's bands, which is crude at 10²¹ per cm³. Phonon drag and polarons are left out, and whether the crystal can be so doped or so heated isn't calculated."], "caution": "Some of these results are doubtful; see the notes after them.", "values": {"net_doping_per_cm3": [1e+18, 1e+19, 1e+20, 1e+21], "seebeck_coefficient_microvolt_per_K": {"300 K": [-496, -300, -127, -36], "600 K": [-590, -392, -204, -73], "900 K": [-491, -448, -258, -108]}, "seebeck_coefficient_with_scattering_by_density_of_states_microvolt_per_K": {"300 K": [-443, -250, -94, -16], "600 K": [-539, -342, -160, -33], "900 K": [-527, -394, -204, -53]}, "seebeck_coefficient_by_axis_microvolt_per_K": {"a": {"300 K": [-502, -306, -132, -37], "600 K": [-595, -398, -208, -75], "900 K": [-470, -453, -262, -112]}, "c": {"300 K": [-485, -290, -118, -35], "600 K": [-580, -382, -196, -68], "900 K": [-536, -440, -250, -98]}}, "conductivity_over_relaxation_time_1e18_per_ohm_m_s": {"300 K": [0.051, 0.52, 5.3, 57], "600 K": [0.053, 0.53, 5.4, 57], "900 K": [0.067, 0.54, 5.5, 57]}, "conductivity_over_relaxation_time_by_axis_1e18_per_ohm_m_s": {"a": {"300 K": [0.048, 0.48, 5.1, 59], "600 K": [0.052, 0.52, 5.3, 59], "900 K": [0.068, 0.54, 5.5, 59]}, "c": {"300 K": [0.058, 0.58, 5.5, 54], "600 K": [0.055, 0.55, 5.4, 53], "900 K": [0.064, 0.54, 5.3, 52]}}, "undoped_seebeck_coefficient_microvolt_per_K": {"600 K": 52, "900 K": 27}, "undoped_seebeck_coefficient_with_scattering_by_density_of_states_microvolt_per_K": {"600 K": -360, "900 K": -295}, "undoped_seebeck_coefficient_by_axis_microvolt_per_K": {"a": {"600 K": 155, "900 K": 92}, "c": {"600 K": -226, "900 K": -150}}, "undoped_conductivity_over_relaxation_time_1e18_per_ohm_m_s": {"600 K": 0.00085, "900 K": 0.039}, "undoped_conductivity_over_relaxation_time_by_axis_1e18_per_ohm_m_s": {"a": {"600 K": 0.00093, "900 K": 0.043}, "c": {"600 K": 0.00069, "900 K": 0.032}}, "undoped_carriers_of_each_sign_per_cm3": {"600 K": 7900000000000000.0, "900 K": 3.7e+17}, "fermi_level_above_the_conduction_band_bottom_eV": {"300 K": [-0.08, -0.02, 0.07, 0.35], "600 K": [-0.22, -0.1, 0.04, 0.34], "900 K": [-0.37, -0.2, 0.0, 0.32]}, "conductivity_mass_in_electron_masses": {"300 K": [0.55, 0.55, 0.54, 0.49], "600 K": [0.53, 0.53, 0.53, 0.5], "900 K": [0.52, 0.52, 0.52, 0.5]}, "seebeck_mass_in_electron_masses": {"300 K": [1.0, 1.0, 1.0, 1.2], "600 K": [1.1, 1.1, 1.1, 1.3], "900 K": [1.1, 1.1, 1.1, 1.3]}, "highest_power_factor_over_relaxation_time_1e10_W_per_m_K2_s": {"300 K": 8.5, "600 K": 30, "900 K": 66}, "doping_at_that_power_factor_per_cm3": {"300 K": 1e+20, "600 K": 1e+21, "900 K": 1e+21}, "seebeck_coefficient_at_that_power_factor_microvolt_per_K": {"300 K": -118, "600 K": -73, "900 K": -108}, "with_a_coefficient_of_at_least_100_microvolt_per_K": {"highest_power_factor_over_relaxation_time_1e10_W_per_m_K2_s": {"600 K": 28}, "doping_at_that_power_factor_per_cm3": {"600 K": 5e+20}, "seebeck_coefficient_at_that_power_factor_microvolt_per_K": {"600 K": -102}}, "gap_of_these_bands_eV": 0.98}, "structure": {"cell": {"a": 5.346, "c": 7.391}, "sites": [["Ca", "4a", 0, 0, 0.25], ["B", "8h", 0.1385, 0.6385, 0], ["C", "8h", 0.3404, 0.8404, 0]], "relaxed_in": "r²SCAN", "starting_structure": "a calculated one from the Materials Project"}, "ground_state": {"method": "r²SCAN", "program": "dft", "energy_above_hull_meV_per_atom": 0, "magnetic_order": "none"}, "notes_on_the_results": {"notes": ["The bands are r²SCAN's, corrected by a fit to HSE06's own levels at 80 k-points. Near the edges the fit misses a point that is left out of it by about 7 meV, on average.", "The bands have a gap of 0.98 eV, against a gap of 0.68 eV in r²SCAN with spin–orbit coupling.", "Within 0.3 eV of their bottom, the conduction bands have minima at a point near k = (0, 0, 0.79) (2 valleys). Here k is in the reciprocal axes of the conventional cell. Valleys with a barrier of under 15 meV between them count as one.", "The undoped crystal's own electrons and holes change the coefficient by 10 μV/K or more up to 10¹⁸ per cm³ at 900 K, and the second set's often at heavier doping and lower temperature too. Those values hang on the gap, and on giving electrons and holes the same relaxation time.", "The undoped values hang on the gap, and the coefficient above all on the assumption that electrons and holes have the same relaxation time. At 600 and 900 K the two sets disagree even in its sign, so the bands alone don't settle it. At 600 K they hold only for a perfect crystal, since a real one's defects can outnumber so few carriers. At 300 K the gap is too wide for the sums to give them.", "The highest power factor is sought among the dopings of 10¹⁷ to 10²¹ per cm³ that give the coefficient the carriers' own sign, and leave the Fermi level within 0.5 eV of the gap. At 600 and 900 K it is still rising at one of those limits. At 600 K its coefficient is under 100 μV/K in size, so the carriers' own conduction of heat would leave a poor thermoelectric.", "The remaining notes are on the crystal's structure and ground state.", "At its size, the gap in r²SCAN is typically 20 to 40% too narrow, by our tests, and can be under half the real one."]}, "run_times": {"this_property": ["r²SCAN+SOC single point with band energies, 6 runs (10 atoms, 192 k-points): from 7 s (bands at 12 k-points) to 26 s (bands at 260 k-points) on 16 vCPUs (AMD EPYC), summing to 89 s.", "r²SCAN+SOC single point with band energies (10 atoms, 192 k-points, bands at 4 k-points): 12 s on 4 vCPUs (AMD EPYC).", "Gaussian-process model of a hybrid's correction to the bands, 4 runs: 2 s each on 4 vCPUs (AMD EPYC), summing to 8 s.", "HSE06+SOC single point with band energies, 3 runs (10 atoms, 75 k-points, light settings): from 42 s (bands at 28 k-points) to 59 s (bands at 20 k-points) on 16 vCPUs (AMD EPYC), summing to 2.5 min.", "BoltzTraP2, band interpolation and Boltzmann transport (10 atoms, 5 bands, 455 irreducible k-points): 20 s on 4 vCPUs (AMD EPYC).", "BoltzTraP2, band interpolation and search for valleys (10 atoms, 5 bands, 455 irreducible k-points): 17 s on 4 vCPUs (AMD EPYC).", "Together these used 68 vCPU-minutes."]}}